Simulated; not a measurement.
{"formula": "Rb2Pb(SeO4)2", "space_group": "R-3m", "property": "spin–orbit splittings at the band edges", "method": {"name": "r²SCAN with spin–orbit coupling", "program": "dft", "known_error": "In our tests on 11 semiconductors with no atom heavier than tellurium, r²SCAN's split-off energies were typically 5% under the measured ones (in Carrier and Wei, arXiv:cond-mat/0403409), while its gaps are usually too narrow, and its spin splittings have had only one test against measurement (Sakano et al., arXiv:1205.3005)."}, "notes": ["The bands, and so the gap, were made self-consistent with spin–orbit coupling, with no atom moved.", "The crystal has an inversion, which with time reversal keeps every level twofold, so no band's spins are split.", "Coordinates of k are in the reciprocal axes of the conventional cell.", "The remaining notes are on the crystal's structure and ground state.", "The gap in r²SCAN is typically 20 to 30% too narrow, by our tests.", "With spin–orbit coupling a gap in r²SCAN is usually too narrow, so it needn't be nearer the real one than the gap without."], "structure": {"cell": {"a": 5.783, "c": 21.987}, "sites": [["Rb", "6c", 0, 0, 0.1988], ["Pb", "3a", 0, 0, 0], ["Se", "6c", 0, 0, 0.3975], ["O", "6c", 0, 0, 0.3232], ["O", "18h", 0.1556, 0.8444, 0.5771]], "relaxed_in": "r²SCAN", "starting_structure": "a calculated one from the Materials Cloud three-dimensional crystals database, as copied in the data set Massive Atomic Diversity"}, "values": {"r²SCAN_gap_without_the_coupling_eV": 4.29, "r²SCAN_gap_with_the_coupling_eV": 3.92, "valence_top_at": "near k = (0.28, 0.36, 1)", "conduction_bottom_at": "zone-boundary point k = (0, 0, 1.5)", "valence_spin_splitting_meV": 0, "valence_spin_splitting_coefficient_α_eV_Å": 0, "conduction_spin_splitting_meV": 0, "conduction_spin_splitting_coefficient_α_eV_Å": 0}, "ground_state": {"method": "r²SCAN", "program": "dft", "energy_above_hull_meV_per_atom": 0, "magnetic_order": "none"}, "notes_on_the_results": {"notes": ["Without the coupling, neither edge is a threefold level that lies clear of the other bands, so no split-off energy is given."]}, "run_times": {"this_property": ["r²SCAN+SOC single point with band energies (13 atoms, 50 k-points, with a search for the band edges over many further k-points): 8 s on 16 vCPUs (AMD EPYC)."]}}